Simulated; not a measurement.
{"material": "amorphous Ge₅Te₈₁Se₁₄", "nominal_atomic_percent": {"Ge": 5.0, "Se": 14.0, "Te": 81.0}, "how_its_cells_were_made": "A learned potential (a NEP) cooled 6 melts of about 100 atoms (starting temperature 1200 K) at 0.7 K/ps, under 0.3 GPa, and another, PET-MAD, annealed them. VASP, in r²SCAN+rVV10 without spin, then relaxed each glass's atoms and volume at 0 K. The melts were cooled under a load, which was chosen to bring six trial glasses near their measured densities. So fast a quench leaves more disorder than a real glass has, and the composition may really crystallise or unmix.", "cell": "Number 4 of 6. One cell's values scatter about the glass's.", "atoms_in_the_cell": {"Ge": 5, "Se": 14, "Te": 81}, "structure": {"method": "A learned potential's quench, last relaxed in r²SCAN+rVV10 by our DFT code.", "cubic_cell_side_angstrom": 15.182, "positions_angstrom": {"Ge": [[12.72, 11.95, 1.55], [9.16, 11.83, 2.34], [2.32, 5.99, 3.26], [13.24, 7.03, 11.09], [14.11, 12.54, 4.24]], "Se": [[12.21, 13.6, 3.18], [13.71, 12.78, 14.77], [14.15, 10.58, 2.86], [13.61, 12.23, 6.51], [9.91, 11.64, 4.58], [10.73, 10.83, 0.82], [7.37, 6.58, 3.67], [3.91, 6.87, 4.83], [10.76, 8.28, 3.31], [3.47, 4.29, 2.1], [0.43, 5.05, 4.33], [1.59, 7.81, 1.86], [8.74, 14.15, 1.98], [0.91, 13.71, 3.8]], "Te": [[9.11, 14.18, 7.55], [3.46, 12.15, 8.76], [1.36, 11.41, 15.01], [4.06, 3.24, 6.28], [12.84, 9.84, 13.71], [13.47, 1.81, 4.29], [0.11, 7.07, 9.18], [7.15, 10.37, 1.59], [6.35, 3.22, 3.38], [4.38, 10.69, 3.37], [6.95, 1.73, 9.08], [4.59, 2.96, 12.54], [14.47, 4.47, 11.75], [1.39, 10.4, 11.04], [11.78, 3.53, 9.54], [11.22, 6.24, 9.3], [14.97, 9.72, 8.43], [8.11, 4.3, 12.93], [2.08, 10.63, 4.94], [0.46, 0.73, 5.69], [9.73, 1.38, 11.34], [2.33, 2.6, 14.56], [10.44, 9.53, 8.08], [13.95, 4.18, 1.03], [12.85, 9.54, 6.4], [0.73, 13.05, 11.99], [13.41, 2.07, 13.0], [4.61, 11.69, 11.25], [12.68, 6.51, 6.59], [12.21, 0.13, 15.09], [4.0, 0.26, 11.97], [6.93, 13.24, 11.34], [7.65, 6.82, 1.21], [8.97, 7.5, 12.75], [2.62, 14.89, 8.63], [7.61, 9.48, 9.41], [4.51, 14.13, 14.43], [9.41, 10.19, 12.1], [0.92, 1.1, 12.61], [10.86, 4.11, 13.69], [2.39, 3.18, 8.58], [6.59, 13.19, 8.16], [5.28, 0.78, 6.9], [8.16, 0.34, 13.49], [2.19, 2.46, 3.67], [8.12, 9.96, 5.31], [11.67, 14.74, 10.86], [6.16, 8.01, 11.56], [9.87, 13.51, 14.27], [4.63, 6.15, 13.47], [0.37, 1.79, 1.44], [5.82, 11.35, 5.95], [2.48, 6.72, 11.79], [14.38, 7.33, 4.3], [2.3, 8.19, 6.34], [5.88, 4.15, 9.64], [10.6, 4.17, 2.94], [0.24, 8.71, 13.0], [6.33, 7.9, 7.4], [4.05, 8.37, 1.36], [0.04, 5.57, 14.3], [12.61, 7.18, 1.91], [11.64, 7.28, 14.07], [7.25, 4.06, 0.43], [0.02, 14.37, 9.7], [10.3, 3.01, 7.19], [10.28, 2.22, 0.5], [8.89, 2.24, 4.08], [4.15, 7.51, 9.53], [10.69, 12.64, 9.22], [7.35, 11.65, 13.97], [15.07, 2.95, 7.54], [7.57, 14.36, 4.3], [3.8, 10.18, 14.46], [5.53, 1.27, 1.47], [5.01, 14.38, 3.23], [7.49, 5.41, 7.56], [11.62, 0.87, 6.13], [11.92, 9.74, 10.57], [9.92, 6.38, 4.84], [2.27, 13.91, 0.83]]}}, "density": {"method": "The volume that VASP's r²SCAN+rVV10 gave after the learned potential's quench.", "known_error": "It was about 4% under the measured density in 32 chalcogenide glasses and films.", "g_per_cm3": 5.6}, "thermal_conductivity": {"method": "Calculated by the harmonic theory of Allen and Feldman, in r²SCAN+rVV10 without spin, by our plane-wave PAW DFT code. That relaxed the cell's atoms again at its volume, to 0.003 eV/Å, and found its force constants by perturbation theory, at 300 eV and Γ. They were interpolated to 4×4×4 wavevectors. The long-ranged forces of the Born charges are left out in this cell, where the filled and empty levels at that k-point, which may be a defect's, lie within 0.5 eV, and the levels there are smeared by 0.05 eV. A mode's diffusivity sums its couplings to the others by the heat flux, and we gave that sum's delta function a Gaussian's standard deviation of 0.26 meV, which is four spacings of the lower half of the modes. The modes have Bose–Einstein statistics, and the structure is frozen at every temperature. Anharmonicity, the long free paths of sound waves, any electrons' heat and a film's interfaces are left out.", "known_error": "It usually reads low, and it failed its check on changes. For about 35 chalcogenide glasses and films at room temperature, it gave a median of about 0.75 of the measured value, and 0.6 to 1.15 for eight in ten. Most bulk selenides read about 0.7, as did Ge₂Sb₂Te₅, the best-measured film, while one laboratory's films and two Te-rich glasses mostly read high. It followed the changes among bulk Ge–Ga–Se glasses, but among like tellurides it did worse than assuming none. Other temperatures are unchecked, and many such glasses soften or crystallise below 600 K.", "at_300_k_w_per_m_k": 0.144, "along_x_y_and_z_at_300_k_w_per_m_k": [0.145, 0.14, 0.147], "by_temperature_w_per_m_k": {"100 K": 0.137, "150 K": 0.141, "200 K": 0.143, "250 K": 0.144, "300 K": 0.144, "400 K": 0.144, "500 K": 0.145, "600 K": 0.145}}, "run_times": ["r²SCAN+rVV10 relaxation, perturbation theory and Allen–Feldman sums in our DFT code (100 atoms): 3,506 s on 16 vCPUs (AMD EPYC)."]}